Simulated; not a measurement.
{"formula": "PbTe", "space_group": "Fm-3m", "property": "the elastic constants, and the bulk, shear and Young's moduli", "method": {"name": "small strains, starting from the crystal as relaxed in r²SCAN+D4", "program": "our DFT code", "run_in": "r²SCAN+D4", "as_run": ["Our DFT code strained the relaxed crystal, in r²SCAN+D4."], "in_general": "The cell is strained slightly along each independent direction, its atoms are relaxed, and the elastic constants are read from the stresses, in the ground state's own method and magnetic order. The moduli are Hill's means for a dense polycrystal at 0 K. They say how a perfect crystal gives at first, and nothing of when it yields or breaks. Our DFT code, VASP or ABINIT gives the forces and stresses, and our own scripts fit the constants to them. Outside our DFT code they also relax the atoms, and they correct VASP's stress for its cutoff."}, "notes": ["Our DFT code strained the relaxed crystal, in r²SCAN+D4."], "caution": "Some of these results are doubtful; see the notes after them.", "structure": {"cell": {"a": 6.509}, "sites": [["Pb", "4a", 0, 0, 0], ["Te", "4b", 0.5, 0.5, 0.5]], "relaxed_in": "r²SCAN+D4", "starting_structure": "a measured one from the Crystallography Open Database"}, "values": {"bulk_modulus_in_GPa": 40, "shear_modulus_in_GPa": 27, "Young's_modulus_in_GPa": 66}, "notes_on_the_results": {"notes": ["Elastic constants in GPa (atoms relaxed under strains of about 1%): C₁₁ = 116, C₁₂ = 1.7, C₄₄ = 15.4.", "A polycrystal, by Hill's mean: bulk modulus 39.9 GPa, shear modulus 26.9 GPa, Young's modulus 65.9 GPa, Poisson's ratio 0.22. The crystal is so anisotropic that the mean is only a rough guide, since Reuss's and Voigt's bounds put the shear modulus between 21.7 and 32.1 GPa.", "A scan of these strained cells with the program dftd4 found no sharp step in D4."]}, "run_times": {"this_calculation": ["Our DFT code, r²SCAN+D4 relaxation in a fixed cell for the elastic constants, 3 runs (2 atoms, 7×7×7 k-mesh, 1 step): 3 to 14 s each on 4 vCPUs (Intel Xeon), summing to 21 s.", "dftd4, D4 dispersion coefficients under strain (2 atoms): 1 s on 4 vCPUs (AMD EPYC).", "Together these used 88 vCPU-seconds."]}}